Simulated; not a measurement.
{"formula": "RbLi6TaO6", "space_group": "R-3m", "property": "orbital make-up of the electronic states", "method": {"name": "r²SCAN, with Löwdin's projections of the states", "program": "our DFT code", "known_error": "In our tests on 61 crystals, our DFT code and VASP agreed within 0.05 eV on a centre and 1 point on a share nine times in ten, but another choice of orbitals often changes a share by 10 to 60% of itself, and typically moves a centre by 0.1 eV, or by 0.3 for an early metal's d and 0.7 for a metal's p."}, "notes": ["Our DFT code projects the states on free atoms' orbitals, made orthogonal by Löwdin's method, and our own script averages over energy, so counts and shares are approximate.", "A shell's centre is the mean energy of the middle 80% of its filled states, over all its element's atoms, and its marks are the means around their 10% and 90% points. Its count includes its share of the bonds, so a formally empty shell has one too.", "What a shell has below the lowest energy that is counted, as in the 2s bands of N, O and F, is left out, so its count can be short.", "Energies are from the valence-band top, and states are counted down to −12 eV, or −17 for Rb 4p. A shell may have gaps between its marks, so its centre is a mean and needn't be a level. Weight in a distant band can pull a mark far out, and the centre too.", "The shares of the highest filled and the lowest empty state are means over any states that are degenerate with them. Those within 0.3 eV can differ, since a flatter band nearby can outweigh that state.", "The rest of the states lies in shells that aren't named, such as most elements' outer s, or in no orbital, as between the atoms. Most metals' empty p shells aren't projected on, so their neighbours' counts and shares take in part of that weight.", "These states are calculated without spin–orbit coupling, which would split Rb 4p and Ta 5d.", "The remaining notes are on the crystal's structure and ground state.", "In a wide-gap oxide of Ti, V, Nb, Ta, Mo or W, the gap in r²SCAN is typically 0 to 15% below the measured edge of absorption, by our tests."], "values": {"filled_shells": {"Rb 4p": {"electrons_per_atom": 5.9, "centre_eV": -9.87, "lower_mark_eV": -10.0, "upper_mark_eV": -9.7}, "Ta 5d": {"electrons_per_atom": 2.4, "centre_eV": -3.2, "lower_mark_eV": -3.7, "upper_mark_eV": -2.5}, "O 2p": {"electrons_per_atom": 5.3, "centre_eV": -1.7, "lower_mark_eV": -3.4, "upper_mark_eV": -0.5}}, "shares_within_0.3_eV_of_the_valence_band_top_percent": {"O 2p": 98, "the rest": 2}, "shares_within_0.3_eV_of_the_conduction_band_bottom_percent": {"Ta 5d": 70, "O 2p": 21, "the rest": 10}, "shares_of_the_highest_filled_state_percent": {"O 2p": 99, "the rest": 1}, "shares_of_the_lowest_empty_state_percent": {"Ta 5d": 68, "O 2p": 17, "the rest": 14}}, "structure": {"cell": {"a": 8.238, "c": 7.244}, "sites": [["Rb", "3a", 0, 0, 0], ["Li", "18g", 0.3433, 0, 0.5], ["Ta", "3b", 0, 0, 0.5], ["O", "18h", 0.1183, 0.8817, 0.652]], "relaxed_in": "r²SCAN", "starting_structure": "a calculated one, made by putting other elements into a structure from the Materials Project or the Crystallography Open Database and relaxing it with the learned potential PET-OMat"}, "ground_state": {"method": "r²SCAN", "program": "our DFT code", "energy_above_hull_meV_per_atom": 0, "magnetic_order": "none"}, "notes_on_the_results": {"notes": ["The highest energy at which Rb 4p holds most of the states is −9.68 eV, and the next band begins 5.65 eV above that."]}, "run_times": {"this_property": ["Our DFT code, r²SCAN single point with density of states (14 atoms, 5×5×5 k-mesh, 11×11×11 k-mesh for the density of states): 7 s on 16 vCPUs (AMD EPYC)."]}}